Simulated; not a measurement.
{"formula": "Cd4Te2SeS", "space_group": "I-42m", "property": "spin–orbit splittings at the band edges", "method": {"name": "r²SCAN with spin–orbit coupling", "program": "dft", "known_error": "In our tests on 11 semiconductors with no atom heavier than tellurium, r²SCAN's split-off energies were typically 5% under the measured ones (in Carrier and Wei, arXiv:cond-mat/0403409), while its gaps are usually too narrow, and its spin splittings have had only one test against measurement (Sakano et al., arXiv:1205.3005)."}, "notes": ["The bands, and so the gap, were made self-consistent with spin–orbit coupling, with no atom moved.", "The remaining notes are on the crystal's structure and ground state.", "Without spin–orbit coupling, a narrow gap in r²SCAN+rVV10 of a compound of Sb, Te, Hg or Tl can be too wide as well as too narrow.", "With spin–orbit coupling a gap in r²SCAN+rVV10 is usually too narrow, so it needn't be nearer the real one than the gap without."], "structure": {"cell": {"a": 6.262, "c": 12.425}, "sites": [["Cd", "8i", 0.2426, 0.2426, 0.3871], ["Te", "4d", 0, 0.5, 0.25], ["Se", "2a", 0, 0, 0], ["S", "2b", 0, 0, 0.5]], "relaxed_in": "r²SCAN+rVV10", "starting_structure": "a calculated one from the Alexandria database"}, "values": {"r²SCAN_gap_without_the_coupling_eV": 0.98, "r²SCAN_gap_with_the_coupling_eV": 0.77, "valence_top_at": "Γ", "conduction_bottom_at": "Γ", "valence_split_off_energy_eV": 0.57, "valence_spin_splitting_meV": 0, "valence_spin_splitting_coefficient_α_eV_Å": "under 0.05", "conduction_spin_splitting_meV": 0, "conduction_spin_splitting_coefficient_α_eV_Å": "under 0.05"}, "ground_state": {"method": "r²SCAN+rVV10", "program": "dft", "energy_above_hull_meV_per_atom": 26, "magnetic_order": "none"}, "notes_on_the_results": {"notes": ["Without the coupling, the valence edge at Γ has three levels within 135 meV. With it, the second pair of levels there lies 129 meV lower than the first, and the third 646 meV lower. That fits one threefold level which the crystal field has split, with a split-off energy of 571 meV, though the levels' orbitals weren't examined.", "Without the coupling, the conduction edge isn't a threefold level that lies clear of the other bands, so it gets no split-off energy.", "Spins at the valence edge: the band's two branches lie within 1 meV of each other. Near Γ they have no splitting that is linear in k, or one with a coefficient under 0.05 eV Å.", "Spins at the conduction edge: the band's two branches lie within 1 meV of each other. Near Γ they have no splitting that is linear in k, or one with a coefficient under 0.05 eV Å."]}, "run_times": {"this_property": ["r²SCAN single point, 2 runs (8 atoms): 5 s (36 k-points) and 10 s (147 k-points) on 4 vCPUs (AMD EPYC).", "r²SCAN single point with band energies, 2 runs (8 atoms, 5×5×5 k-mesh): 11 s (bands at 3 k-points) and 30 s (bands at 61 k-points) on 4 vCPUs (AMD EPYC).", "r²SCAN+SOC single point with band energies (8 atoms, 75 k-points, with a search for the band edges): 57 s on 16 vCPUs (AMD EPYC).", "Together these used 19 vCPU-minutes."]}}